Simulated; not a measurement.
{"formula": "Ta6Mo5Sb", "space_group": "Immm", "property": "Bader charges", "method": {"name": "r²SCAN, with Bader's analysis of the density", "program": "our DFT code", "known_error": "In our tests on over 100 crystals, our DFT code's and VASP's mean charges of an element differed by 0.01 e in the median, and by about 0.3 e at most, in perchlorates, where our DFT code's match a calculation with all the electrons."}, "notes": ["Sites are numbered by element in the order of the structure's list, and are given only where an element's atoms differ by 0.05 e or more.", "A Bader charge is not an oxidation state: in a salt it's usually smaller, and in an alloy it also counts how the atoms share the space.", "Our own script averages the atoms' charges, and gives any maximum of the density on a bond between two like atoms of a non-metal or metalloid to those atoms.", "Electrons between the atoms, as in an electride, count as an atom's unless the density has a maximum there.", "The values leave out spin–orbit coupling."], "values": {"mean_charges_e": {"Ta": 0.61, "Mo": -0.54, "Sb": -0.96}, "charges_of_unlike_sites_e": {"Mo1": -0.59, "Mo2": -0.49, "Mo3": -0.56}, "mean_basin_volumes_Å3": {"Ta": 15.7, "Mo": 17.9, "Sb": 21.9}}, "structure": {"cell": {"a": 4.586, "b": 6.531, "c": 13.717}, "sites": [["Ta", "4g", 0, 0.232, 0], ["Ta", "8l", 0, 0.256, 0.3284], ["Mo", "2b", 0, 0.5, 0.5], ["Mo", "4i", 0, 0, 0.1686], ["Mo", "4j", 0.5, 0, 0.3389], ["Sb", "2c", 0.5, 0.5, 0]], "relaxed_in": "r²SCAN", "starting_structure": "a calculated one from the Alexandria database"}, "ground_state": {"method": "r²SCAN", "program": "our DFT code", "energy_above_hull_meV_per_atom": 44, "magnetic_order": "none"}, "run_times": {"this_property": ["Our DFT code, r²SCAN single point with Bader charges (12 atoms, 480 k-points): 27 s on 16 vCPUs (Intel Xeon)."]}}